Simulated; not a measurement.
{"formula": "Y2P4O13", "space_group": "C222_1", "property": "infrared spectrum", "method": {"name": "r²SCAN, from the harmonic vibrations at Γ and the Born charges", "program": "dft", "known_error": "In our tests of r²SCAN on 200 measured infrared and Raman lines of 41 crystals, half of the frequencies were within 1.6% and nine in ten within 7%, soft ones worst, but no intensity was compared with a measurement."}, "notes": ["By symmetry, the optical modes are 28A, seen in Raman spectra alone; and 28B1 + 27B2 + 28B3, seen in both Raman and infrared spectra.", "Only a few kinds of bond are examined in naming a mode's motion, so it may also stretch others.", "The lines are at their harmonic, transverse frequencies. Stability away from Γ wasn't calculated. Intensities are areas, averaged over directions and for a mole of the formula as it's written. A relative one has the largest as 100, and is null where symmetry forbids the line. Brackets give the direction of the field that is absorbed. Only the main shares of the kinetic energy are given.", "The remaining notes are on the crystal's structure and ground state.", "The gap in r²SCAN is typically 20 to 30% too narrow, by our tests."], "caution": "The crystal's structure or ground state is in some doubt; see the notes after the results.", "structure": {"cell": {"a": 7.041, "b": 17.35, "c": 8.588}, "sites": [["Y", "8c", 0.2502, 0.1465, 0.1467], ["P", "8c", 0.2138, 0.4359, 0.2737], ["P", "8c", 0.2407, 0.1594, 0.5008], ["O", "4b", 0, 0.4109, 0.25], ["O", "8c", 0.0789, 0.3518, 0.9032], ["O", "8c", 0.0787, 0.1574, 0.3828], ["O", "8c", 0.2044, 0.0837, 0.6062], ["O", "8c", 0.2092, 0.1162, 0.8962], ["O", "8c", 0.2336, 0.4797, 0.7017], ["O", "8c", 0.244, 0.2278, 0.6067]], "relaxed_in": "r²SCAN", "starting_structure": "a calculated one from the Materials Project"}, "values": {"infrared_active_lines": 83, "strongest_line_cm-1": 1210, "its_intensity_km_per_mol": 2613, "total_intensity_km_per_mol": 15626, "highest_polar_longitudinal_frequency_cm-1": 1345, "lines": [{"frequency_cm-1": 62, "symmetry": "B1 (∥ c)", "relative_intensity": 0, "raman_active": true, "kinetic_energy": "O 41%, Y 35%, P 25%", "motion": "shifts P₄O₁₃ groups"}, {"frequency_cm-1": 67, "symmetry": "B3 (∥ a)", "relative_intensity": 0, "raman_active": true, "kinetic_energy": "O 39%, Y 36%, P 26%", "motion": "shifts P₄O₁₃ groups"}, {"frequency_cm-1": 89, "symmetry": "A", "relative_intensity": null, "raman_active": true, "kinetic_energy": "O 73%, Y 15%", "motion": "bends P₄O₁₃ groups"}, {"frequency_cm-1": 90, "symmetry": "B3 (∥ a)", "relative_intensity": 0, "raman_active": true, "kinetic_energy": "O 80%, P 18%", "motion": "turns P₄O₁₃ groups"}, {"frequency_cm-1": 98, "symmetry": "B2 (∥ b)", "relative_intensity": 0, "raman_active": true, "kinetic_energy": "O 86%", "motion": "bends P₄O₁₃ groups"}, {"frequency_cm-1": 101, "symmetry": "B1 (∥ c)", "relative_intensity": 0, "raman_active": true, "kinetic_energy": "O 56%, Y 22%, P 22%"}, {"frequency_cm-1": 104, "symmetry": "B1 (∥ c)", "relative_intensity": 0, "raman_active": true, "kinetic_energy": "O 89%", "motion": "bends P₄O₁₃ groups"}, {"frequency_cm-1": 106, "symmetry": "B3 (∥ a)", "relative_intensity": 0, "raman_active": true, "kinetic_energy": "O 65%, P 24%"}, {"frequency_cm-1": 113, "symmetry": "A", "relative_intensity": null, "raman_active": true, "kinetic_energy": "O 74%", "motion": "bends P₄O₁₃ groups"}, {"frequency_cm-1": 118, "symmetry": "B2 (∥ b)", "relative_intensity": 0, "raman_active": true, "kinetic_energy": "Y 44%, O 38%, P 17%"}, {"frequency_cm-1": 119, "symmetry": "A", "relative_intensity": null, "raman_active": true, "kinetic_energy": "O 39%, Y 38%, P 22%"}, {"frequency_cm-1": 120, "symmetry": "B1 (∥ c)", "relative_intensity": 0, "raman_active": true, "kinetic_energy": "O 54%, Y 38%"}, {"frequency_cm-1": 122, "symmetry": "B3 (∥ a)", "relative_intensity": 1, "raman_active": true, "kinetic_energy": "O 78%"}, {"frequency_cm-1": 125, "symmetry": "B1 (∥ c)", "relative_intensity": 0, "raman_active": true, "kinetic_energy": "O 72%, Y 19%", "motion": "bends P₄O₁₃ groups"}, {"frequency_cm-1": 130, "symmetry": "A", "relative_intensity": null, "raman_active": true, "kinetic_energy": "O 55%, Y 31%"}, {"frequency_cm-1": 133, "symmetry": "B2 (∥ b)", "relative_intensity": 0, "raman_active": true, "kinetic_energy": "O 90%", "motion": "bends P₄O₁₃ groups"}, {"frequency_cm-1": 147, "symmetry": "B1 (∥ c)", "relative_intensity": 0, "raman_active": true, "kinetic_energy": "O 67%, P 25%", "motion": "turns P₄O₁₃ groups"}, {"frequency_cm-1": 156, "symmetry": "A", "relative_intensity": null, "raman_active": true, "kinetic_energy": "O 42%, Y 38%, P 20%", "motion": "bends P₄O₁₃ groups"}, {"frequency_cm-1": 158, "symmetry": "B3 (∥ a)", "relative_intensity": 2, "raman_active": true, "kinetic_energy": "O 74%, P 16%"}, {"frequency_cm-1": 164, "symmetry": "B3 (∥ a)", "relative_intensity": 2, "raman_active": true, "kinetic_energy": "O 54%, Y 37%", "motion": "bends P₄O₁₃ groups"}, {"frequency_cm-1": 165, "symmetry": "B2 (∥ b)", "relative_intensity": 0, "raman_active": true, "kinetic_energy": "O 73%", "motion": "bends P₄O₁₃ groups"}, {"frequency_cm-1": 173, "symmetry": "B3 (∥ a)", "relative_intensity": 4, "raman_active": true, "kinetic_energy": "O 66%, Y 29%"}, {"frequency_cm-1": 174, "symmetry": "B2 (∥ b)", "relative_intensity": 0, "raman_active": true, "kinetic_energy": "Y 52%, O 35%"}, {"frequency_cm-1": 187, "symmetry": "A", "relative_intensity": null, "raman_active": true, "kinetic_energy": "O 82%", "motion": "bends P₄O₁₃ groups"}, {"frequency_cm-1": 197, "symmetry": "B2 (∥ b)", "relative_intensity": 0, "raman_active": true, "kinetic_energy": "O 70%, Y 23%", "motion": "bends P₄O₁₃ groups"}, {"frequency_cm-1": 200, "symmetry": "A", "relative_intensity": null, "raman_active": true, "kinetic_energy": "Y 49%, O 48%"}, {"frequency_cm-1": 201, "symmetry": "B1 (∥ c)", "relative_intensity": 0, "raman_active": true, "kinetic_energy": "O 69%, Y 25%"}, {"frequency_cm-1": 210, "symmetry": "B3 (∥ a)", "relative_intensity": 1, "raman_active": true, "kinetic_energy": "Y 53%, O 41%"}, {"frequency_cm-1": 216, "symmetry": "A", "relative_intensity": null, "raman_active": true, "kinetic_energy": "O 58%, Y 32%", "motion": "bends P₄O₁₃ groups"}, {"frequency_cm-1": 220, "symmetry": "B2 (∥ b)", "relative_intensity": 0, "raman_active": true, "kinetic_energy": "O 71%, Y 25%", "motion": "bends P₄O₁₃ groups"}, {"frequency_cm-1": 224, "symmetry": "B1 (∥ c)", "relative_intensity": 12, "raman_active": true, "kinetic_energy": "O 57%, Y 36%"}, {"frequency_cm-1": 241, "symmetry": "A", "relative_intensity": null, "raman_active": true, "kinetic_energy": "O 53%, Y 40%"}, {"frequency_cm-1": 242, "symmetry": "B1 (∥ c)", "relative_intensity": 5, "raman_active": true, "kinetic_energy": "O 67%, Y 25%", "motion": "stretches Y–O"}, {"frequency_cm-1": 243, "symmetry": "B2 (∥ b)", "relative_intensity": 3, "raman_active": true, "kinetic_energy": "O 57%, Y 28%", "motion": "stretches Y–O"}, {"frequency_cm-1": 247, "symmetry": "B3 (∥ a)", "relative_intensity": 2, "raman_active": true, "kinetic_energy": "O 65%, Y 27%", "motion": "stretches Y–O"}, {"frequency_cm-1": 255, "symmetry": "A", "relative_intensity": null, "raman_active": true, "kinetic_energy": "O 74%, Y 17%", "motion": "stretches Y–O"}, {"frequency_cm-1": 256, "symmetry": "B1 (∥ c)", "relative_intensity": 9, "raman_active": true, "kinetic_energy": "O 59%, Y 26%", "motion": "bends P₄O₁₃ groups"}, {"frequency_cm-1": 259, "symmetry": "B2 (∥ b)", "relative_intensity": 23, "raman_active": true, "kinetic_energy": "Y 55%, O 37%"}, {"frequency_cm-1": 262, "symmetry": "B3 (∥ a)", "relative_intensity": 7, "raman_active": true, "kinetic_energy": "O 67%, Y 19%", "motion": "bends P₄O₁₃ groups"}, {"frequency_cm-1": 290, "symmetry": "B3 (∥ a)", "relative_intensity": 2, "raman_active": true, "kinetic_energy": "O 82%", "motion": "bends P₄O₁₃ groups"}, {"frequency_cm-1": 290, "symmetry": "B1 (∥ c)", "relative_intensity": 5, "raman_active": true, "kinetic_energy": "O 83%", "motion": "bends P₄O₁₃ groups"}, {"frequency_cm-1": 291, "symmetry": "A", "relative_intensity": null, "raman_active": true, "kinetic_energy": "O 82%", "motion": "bends P₄O₁₃ groups"}, {"frequency_cm-1": 296, "symmetry": "B2 (∥ b)", "relative_intensity": 0, "raman_active": true, "kinetic_energy": "O 78%", "motion": "bends P₄O₁₃ groups"}, {"frequency_cm-1": 312, "symmetry": "B3 (∥ a)", "relative_intensity": 0, "raman_active": true, "kinetic_energy": "O 93%", "motion": "bends P₄O₁₃ groups"}, {"frequency_cm-1": 315, "symmetry": "B1 (∥ c)", "relative_intensity": 0, "raman_active": true, "kinetic_energy": "O 89%", "motion": "bends P₄O₁₃ groups"}, {"frequency_cm-1": 334, "symmetry": "B2 (∥ b)", "relative_intensity": 0, "raman_active": true, "kinetic_energy": "O 91%", "motion": "bends P₄O₁₃ groups"}, {"frequency_cm-1": 334, "symmetry": "A", "relative_intensity": null, "raman_active": true, "kinetic_energy": "O 89%", "motion": "bends P₄O₁₃ groups"}, {"frequency_cm-1": 351, "symmetry": "B1 (∥ c)", "relative_intensity": 0, "raman_active": true, "kinetic_energy": "O 90%", "motion": "bends P₄O₁₃ groups"}, {"frequency_cm-1": 352, "symmetry": "B2 (∥ b)", "relative_intensity": 0, "raman_active": true, "kinetic_energy": "O 87%", "motion": "bends P₄O₁₃ groups"}, {"frequency_cm-1": 357, "symmetry": "A", "relative_intensity": null, "raman_active": true, "kinetic_energy": "O 87%", "motion": "bends P₄O₁₃ groups"}, {"frequency_cm-1": 370, "symmetry": "B3 (∥ a)", "relative_intensity": 0, "raman_active": true, "kinetic_energy": "O 87%", "motion": "bends P₄O₁₃ groups"}, {"frequency_cm-1": 385, "symmetry": "A", "relative_intensity": null, "raman_active": true, "kinetic_energy": "O 89%", "motion": "bends P₄O₁₃ groups"}, {"frequency_cm-1": 396, "symmetry": "B2 (∥ b)", "relative_intensity": 2, "raman_active": true, "kinetic_energy": "O 87%", "motion": "bends P₄O₁₃ groups"}, {"frequency_cm-1": 408, "symmetry": "A", "relative_intensity": null, "raman_active": true, "kinetic_energy": "O 90%", "motion": "bends P₄O₁₃ groups"}, {"frequency_cm-1": 411, "symmetry": "B1 (∥ c)", "relative_intensity": 0, "raman_active": true, "kinetic_energy": "O 84%", "motion": "bends P₄O₁₃ groups"}, {"frequency_cm-1": 415, "symmetry": "B2 (∥ b)", "relative_intensity": 1, "raman_active": true, "kinetic_energy": "O 93%", "motion": "bends P₄O₁₃ groups"}, {"frequency_cm-1": 422, "symmetry": "B3 (∥ a)", "relative_intensity": 2, "raman_active": true, "kinetic_energy": "O 79%, P 18%", "motion": "bends P₄O₁₃ groups"}, {"frequency_cm-1": 455, "symmetry": "B3 (∥ a)", "relative_intensity": 5, "raman_active": true, "kinetic_energy": "O 85%", "motion": "bends P₄O₁₃ groups"}, {"frequency_cm-1": 456, "symmetry": "B1 (∥ c)", "relative_intensity": 0, "raman_active": true, "kinetic_energy": "O 85%", "motion": "bends P₄O₁₃ groups"}, {"frequency_cm-1": 463, "symmetry": "B2 (∥ b)", "relative_intensity": 0, "raman_active": true, "kinetic_energy": "O 88%", "motion": "bends P₄O₁₃ groups"}, {"frequency_cm-1": 470, "symmetry": "A", "relative_intensity": null, "raman_active": true, "kinetic_energy": "O 91%", "motion": "bends P₄O₁₃ groups"}, {"frequency_cm-1": 484, "symmetry": "B3 (∥ a)", "relative_intensity": 10, "raman_active": true, "kinetic_energy": "O 58%, P 42%", "motion": "bends P₄O₁₃ groups"}, {"frequency_cm-1": 485, "symmetry": "B1 (∥ c)", "relative_intensity": 19, "raman_active": true, "kinetic_energy": "O 58%, P 42%", "motion": "bends P₄O₁₃ groups"}, {"frequency_cm-1": 492, "symmetry": "B1 (∥ c)", "relative_intensity": 5, "raman_active": true, "kinetic_energy": "O 65%, P 34%", "motion": "bends P₄O₁₃ groups"}, {"frequency_cm-1": 495, "symmetry": "B2 (∥ b)", "relative_intensity": 10, "raman_active": true, "kinetic_energy": "O 58%, P 40%", "motion": "bends P₄O₁₃ groups"}, {"frequency_cm-1": 502, "symmetry": "B3 (∥ a)", "relative_intensity": 0, "raman_active": true, "kinetic_energy": "O 69%, P 30%", "motion": "bends P₄O₁₃ groups"}, {"frequency_cm-1": 517, "symmetry": "A", "relative_intensity": null, "raman_active": true, "kinetic_energy": "O 61%, P 36%", "motion": "bends P₄O₁₃ groups"}, {"frequency_cm-1": 518, "symmetry": "B1 (∥ c)", "relative_intensity": 0, "raman_active": true, "kinetic_energy": "O 70%, P 27%", "motion": "bends P₄O₁₃ groups"}, {"frequency_cm-1": 527, "symmetry": "B3 (∥ a)", "relative_intensity": 0, "raman_active": true, "kinetic_energy": "O 73%, P 24%", "motion": "bends P₄O₁₃ groups"}, {"frequency_cm-1": 541, "symmetry": "A", "relative_intensity": null, "raman_active": true, "kinetic_energy": "O 72%, P 27%", "motion": "bends P₄O₁₃ groups"}, {"frequency_cm-1": 546, "symmetry": "B2 (∥ b)", "relative_intensity": 0, "raman_active": true, "kinetic_energy": "O 74%, P 25%", "motion": "bends P₄O₁₃ groups"}, {"frequency_cm-1": 559, "symmetry": "A", "relative_intensity": null, "raman_active": true, "kinetic_energy": "O 72%, P 28%", "motion": "bends P₄O₁₃ groups"}, {"frequency_cm-1": 560, "symmetry": "B1 (∥ c)", "relative_intensity": 6, "raman_active": true, "kinetic_energy": "O 73%, P 26%", "motion": "bends P₄O₁₃ groups"}, {"frequency_cm-1": 563, "symmetry": "B2 (∥ b)", "relative_intensity": 0, "raman_active": true, "kinetic_energy": "O 73%, P 26%", "motion": "bends P₄O₁₃ groups"}, {"frequency_cm-1": 564, "symmetry": "B3 (∥ a)", "relative_intensity": 7, "raman_active": true, "kinetic_energy": "O 73%, P 26%", "motion": "bends P₄O₁₃ groups"}, {"frequency_cm-1": 625, "symmetry": "B3 (∥ a)", "relative_intensity": 0, "raman_active": true, "kinetic_energy": "O 74%, P 26%", "motion": "bends P₄O₁₃ groups"}, {"frequency_cm-1": 628, "symmetry": "B1 (∥ c)", "relative_intensity": 8, "raman_active": true, "kinetic_energy": "O 71%, P 28%", "motion": "bends P₄O₁₃ groups"}, {"frequency_cm-1": 631, "symmetry": "B2 (∥ b)", "relative_intensity": 0, "raman_active": true, "kinetic_energy": "O 73%, P 25%", "motion": "bends P₄O₁₃ groups"}, {"frequency_cm-1": 632, "symmetry": "A", "relative_intensity": null, "raman_active": true, "kinetic_energy": "O 72%, P 26%", "motion": "bends P₄O₁₃ groups"}, {"frequency_cm-1": 684, "symmetry": "B2 (∥ b)", "relative_intensity": 4, "raman_active": true, "kinetic_energy": "P 57%, O 43%", "motion": "stretches P–O symmetrically"}, {"frequency_cm-1": 686, "symmetry": "A", "relative_intensity": null, "raman_active": true, "kinetic_energy": "P 58%, O 42%", "motion": "stretches P–O symmetrically"}, {"frequency_cm-1": 742, "symmetry": "B1 (∥ c)", "relative_intensity": 1, "raman_active": true, "kinetic_energy": "P 51%, O 49%", "motion": "stretches P–O"}, {"frequency_cm-1": 755, "symmetry": "B3 (∥ a)", "relative_intensity": 6, "raman_active": true, "kinetic_energy": "O 51%, P 49%", "motion": "stretches P–O"}, {"frequency_cm-1": 791, "symmetry": "B2 (∥ b)", "relative_intensity": 4, "raman_active": true, "kinetic_energy": "P 61%, O 39%", "motion": "stretches P–O"}, {"frequency_cm-1": 803, "symmetry": "A", "relative_intensity": null, "raman_active": true, "kinetic_energy": "P 59%, O 41%", "motion": "stretches P–O"}, {"frequency_cm-1": 939, "symmetry": "B1 (∥ c)", "relative_intensity": 48, "raman_active": true, "kinetic_energy": "O 82%, P 18%", "motion": "stretches P–O antisymmetrically"}, {"frequency_cm-1": 944, "symmetry": "B3 (∥ a)", "relative_intensity": 12, "raman_active": true, "kinetic_energy": "O 82%, P 18%", "motion": "stretches P–O antisymmetrically"}, {"frequency_cm-1": 984, "symmetry": "B2 (∥ b)", "relative_intensity": 40, "raman_active": true, "kinetic_energy": "O 77%, P 23%", "motion": "stretches P–O"}, {"frequency_cm-1": 984, "symmetry": "A", "relative_intensity": null, "raman_active": true, "kinetic_energy": "O 75%, P 25%", "motion": "stretches P–O"}, {"frequency_cm-1": 1020, "symmetry": "B1 (∥ c)", "relative_intensity": 3, "raman_active": true, "kinetic_energy": "O 79%, P 21%", "motion": "stretches P–O"}, {"frequency_cm-1": 1021, "symmetry": "B3 (∥ a)", "relative_intensity": 62, "raman_active": true, "kinetic_energy": "O 71%, P 29%", "motion": "stretches P–O"}, {"frequency_cm-1": 1042, "symmetry": "B2 (∥ b)", "relative_intensity": 0, "raman_active": true, "kinetic_energy": "O 85%", "motion": "stretches P–O"}, {"frequency_cm-1": 1043, "symmetry": "A", "relative_intensity": null, "raman_active": true, "kinetic_energy": "O 83%, P 17%", "motion": "stretches P–O"}, {"frequency_cm-1": 1045, "symmetry": "B1 (∥ c)", "relative_intensity": 5, "raman_active": true, "kinetic_energy": "O 71%, P 29%", "motion": "stretches P–O"}, {"frequency_cm-1": 1048, "symmetry": "B3 (∥ a)", "relative_intensity": 17, "raman_active": true, "kinetic_energy": "O 77%, P 23%", "motion": "stretches P–O"}, {"frequency_cm-1": 1078, "symmetry": "A", "relative_intensity": null, "raman_active": true, "kinetic_energy": "O 69%, P 31%", "motion": "stretches P–O antisymmetrically"}, {"frequency_cm-1": 1080, "symmetry": "B2 (∥ b)", "relative_intensity": 3, "raman_active": true, "kinetic_energy": "O 66%, P 34%", "motion": "stretches P–O antisymmetrically"}, {"frequency_cm-1": 1100, "symmetry": "B1 (∥ c)", "relative_intensity": 29, "raman_active": true, "kinetic_energy": "O 73%, P 27%", "motion": "stretches P–O"}, {"frequency_cm-1": 1124, "symmetry": "B3 (∥ a)", "relative_intensity": 28, "raman_active": true, "kinetic_energy": "O 79%, P 21%", "motion": "stretches P–O"}, {"frequency_cm-1": 1140, "symmetry": "B1 (∥ c)", "relative_intensity": 3, "raman_active": true, "kinetic_energy": "O 89%", "motion": "stretches P–O"}, {"frequency_cm-1": 1150, "symmetry": "B3 (∥ a)", "relative_intensity": 0, "raman_active": true, "kinetic_energy": "O 80%, P 20%", "motion": "stretches P–O"}, {"frequency_cm-1": 1166, "symmetry": "A", "relative_intensity": null, "raman_active": true, "kinetic_energy": "O 60%, P 40%", "motion": "stretches P–O antisymmetrically"}, {"frequency_cm-1": 1166, "symmetry": "B2 (∥ b)", "relative_intensity": 0, "raman_active": true, "kinetic_energy": "O 73%, P 27%", "motion": "stretches P–O symmetrically"}, {"frequency_cm-1": 1172, "symmetry": "B3 (∥ a)", "relative_intensity": 3, "raman_active": true, "kinetic_energy": "O 60%, P 40%", "motion": "stretches P–O antisymmetrically"}, {"frequency_cm-1": 1177, "symmetry": "B1 (∥ c)", "relative_intensity": 31, "raman_active": true, "kinetic_energy": "O 59%, P 41%", "motion": "stretches P–O antisymmetrically"}, {"frequency_cm-1": 1182, "symmetry": "A", "relative_intensity": null, "raman_active": true, "kinetic_energy": "O 71%, P 29%", "motion": "stretches P–O"}, {"frequency_cm-1": 1210, "symmetry": "B2 (∥ b)", "relative_intensity": 100, "raman_active": true, "kinetic_energy": "O 56%, P 44%", "motion": "stretches P–O antisymmetrically"}, {"frequency_cm-1": 1230, "symmetry": "B3 (∥ a)", "relative_intensity": 0, "raman_active": true, "kinetic_energy": "O 57%, P 43%", "motion": "stretches P–O antisymmetrically"}, {"frequency_cm-1": 1240, "symmetry": "A", "relative_intensity": null, "raman_active": true, "kinetic_energy": "O 56%, P 44%", "motion": "stretches P–O antisymmetrically"}, {"frequency_cm-1": 1260, "symmetry": "B1 (∥ c)", "relative_intensity": 23, "raman_active": true, "kinetic_energy": "O 58%, P 42%", "motion": "stretches P–O antisymmetrically"}, {"frequency_cm-1": 1310, "symmetry": "B2 (∥ b)", "relative_intensity": 14, "raman_active": true, "kinetic_energy": "O 59%, P 41%", "motion": "stretches P–O antisymmetrically"}]}, "ground_state": {"method": "r²SCAN", "program": "dft", "energy_above_hull_meV_per_atom": 7, "magnetic_order": "none"}, "notes_on_the_results": {"notes": ["The Born charges, as means over directions and each element's atoms, are 3.98 for Y, 3.72 for P and −1.76 for O. A line's dipole needn't follow from the mean Born charges, since their principal values run from −3.31 to −0.94 for O.", "The remaining notes are on the crystal's structure and ground state.", "Learned potentials relaxed some other structures of this formula and put them higher, and DFT didn't calculate them, so one may still be lower."]}, "run_times": {"this_property": ["r²SCAN DFPT Γ-point phonons, permittivity and Born charges with their ground state (38 atoms, 24 k-points, further k-points of its own for the field's response): 3.6 min on 16 vCPUs (AMD EPYC)."]}}